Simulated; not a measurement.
{"formula": "TlAgI3", "space_group": "P2_1/m", "property": "electric field gradients and quadrupole couplings", "method": {"name": "r²SCAN+rVV10", "program": "dft", "known_error": "In our tests on 74 crystals, 83 quadrupole couplings of various elements lay typically 10% from the measured ones, and within 25% four times in five, though small ones can be far off."}, "notes": ["The gradients are for atoms at rest. Vzz is the tensor's principal value of largest size. A coupling is the size of eQVzz/h, for the isotope's tabulated quadrupole moment Q (Stone, IAEA, INDC(NDS)-0833, 2021). A site's number counts its element's sites in the structure's order.", "Spin–orbit coupling is left out, which can move the gradients at and beside Tl and I. In our tests it moved some heavy elements' by next to nothing, and Bi's in Bi₂Se₃ by over half.", "We haven't compared a gradient at Tl with measurement, so the known error doesn't cover it."], "caution": "Some of these results are doubtful; see the notes after them.", "values": {"sites": {"Tl": {"Vzz_1e21_V_per_m2": -8.99, "asymmetry": 0.2}, "Ag": {"Vzz_1e21_V_per_m2": 2.47, "asymmetry": 0.74}, "I1": {"Vzz_1e21_V_per_m2": 54.8, "asymmetry": 0.0, "Vzz_axis": "towards a neighbouring Ag", "isotope": "127I", "quadrupole_coupling_size_MHz": 911, "highest_NQR_line_MHz": 273}, "I2": {"Vzz_1e21_V_per_m2": 21.8, "asymmetry": 0.02, "Vzz_axis": "at 48° to its shortest bond (to Ag)", "isotope": "127I", "quadrupole_coupling_size_MHz": 363, "highest_NQR_line_MHz": 109}, "I3": {"Vzz_1e21_V_per_m2": -35.1, "asymmetry": 0.59, "Vzz_axis": "at 90° to its shortest bond (to Ag)", "isotope": "127I", "quadrupole_coupling_size_MHz": 583, "highest_NQR_line_MHz": 165}}}, "structure": {"cell": {"a": 7.514, "b": 5.748, "c": 8.251, "beta": 92.87}, "sites": [["Tl", "2e", 0.1972, 0.25, 0.2298], ["Ag", "2e", 0.3962, 0.25, 0.6559], ["I", "2e", 0.0786, 0.25, 0.8057], ["I", "2e", 0.6412, 0.25, 0.9333], ["I", "2e", 0.6579, 0.25, 0.4237]], "relaxed_in": "r²SCAN+rVV10", "starting_structure": "a calculated one from the Alexandria database"}, "ground_state": {"method": "r²SCAN+rVV10", "program": "dft", "energy_above_hull_meV_per_atom": 86, "magnetic_order": "none"}, "notes_on_the_results": {"notes": ["By Löwdin's projections, I1's p orbital along the axis of Vzz holds 1.53 electrons, and the two across it 1.83 each on average; I2's p orbital along the axis of Vzz holds 1.67 electrons, and the two across it 1.78 each on average; I3's p orbital along the axis of Vzz holds 1.87 electrons, and the two across it 1.71 each on average. These counts move charge from anions to cations, so they compare only between sites with like neighbours, and to about 0.03 electron. In our tests such counts followed large changes of a gradient, but not always those of about 10%.", "At Tl and Ag, a coarser mesh of k-points may change the gradient by up to a quarter, or by 0.04 × 10²¹ V/m² where it is small.", "The remaining notes are on the crystal's structure and ground state.", "The crystal's relaxation began in space group P2_1 with 10 atoms in the primitive cell, and ended within 0.03 Å of the higher symmetry of space group P2_1/m.", "Started from a learned potential's guess instead, DFT relaxes the crystal into another form, with space group P2_1/m and 36.40 Å³ per atom, which is 32 meV per atom lower.", "Another structure of this formula, one built by analogy in space group R3c, lies 33 meV per atom below the crystal.", "In our runs, under 1% of the halogen-rich crystals that began from a measured structure were metals without moments. So the real crystal may distort, split its valences or take moments, and have a gap, though HSE06 seldom opened one in such a metal's own structure."]}, "run_times": {"this_property": ["r²SCAN+rVV10 single point with electric field gradients, 2 runs (10 atoms): 51 s (540 k-points) and 1.8 min (1,100 k-points) on 16 vCPUs (Intel Xeon).", "r²SCAN+rVV10 single point (10 atoms, 252 k-points): 33 s on 16 vCPUs (Intel Xeon).", "Together these used 51 vCPU-minutes."]}}